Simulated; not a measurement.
{"formula": "LiNdTi2O6", "space_group": "Pmc2_1", "property": "surface energy and band edges", "of": {"face": "(0 1 0)", "termination": "2 O, with O at 0.60 Å and Li at 0.91 Å beneath it as cut"}, "method": {"name": "r²SCAN on a slab, with HSE06 for the band edges that are marked so", "program": "our DFT code", "known_error": "In our tests on ten faces, ionisation energies were on average 0.4 eV off in HSE06 and 0.8 in r²SCAN, and up to 1.1 and 1.7 too low (MgO), and seven faces' affinities 0.3 and 0.4 eV off on average, and up to 0.9 and 1.2; the surface energy is untested."}, "notes": ["The band edges are the crystal's own, and leave out the face's states in the gap.", "The cut breaks 9.5 Nd–O (2.46 Å), 9.5 Ti–O (2.19 Å) and 4.7 Li–O (2.07 Å) bonds per nm², besides 9.5 Li–O (2.75 Å) contacts, for the two new faces together.", "The band edges leave out the 4f levels of Nd, which may really lie in the gap and set the ionisation energy or the affinity.", "The slab is bare and stoichiometric. A learned potential (PET-OMat) chose its cut and starting positions, from which r²SCAN relaxed it, with its middle held. A reconstruction may have been missed.", "The remaining notes are on the crystal's structure and ground state.", "Nd is calculated as trivalent, with its 4f electrons held in the core, so their moment and levels are left out. Its PAW file is pslibrary's, regenerated with an added f projector that was set by agreement with VASP.", "The gap in r²SCAN is usually too narrow, but the 4f levels that are left out, above all Pr's and Tb's, can really lie inside a wide gap, and make the real one narrower still."], "values": {"surface_energy_J_per_m2": 1.19, "ionisation_energy_eV": 7.08, "electron_affinity_eV": 3.55, "ionisation_energy_hse06_eV": 7.8, "electron_affinity_hse06_eV": 3.08, "gap_at_face_eV": 3.3, "filled_surface_states_above_valence_top_eV": 0.23, "tensile_surface_stress_averaged_over_directions_N_per_m": 1.1, "outer_atoms_move_out_from_slab_middle_A": {"O": -0.21}}, "structure": {"cell": {"a": 7.62, "b": 5.329, "c": 5.54}, "sites": [["Li", "2a", 0, 0.2106, 0], ["Nd", "2b", 0.5, 0.2354, 0.0782], ["Ti", "4c", 0.2332, 0.2619, 0.6006], ["O", "2a", 0, 0.1521, 0.6319], ["O", "2b", 0.5, 0.3257, 0.647], ["O", "4c", 0.2135, 0.4439, 0.9342], ["O", "4c", 0.2976, 0.0398, 0.3548]], "relaxed_in": "r²SCAN", "starting_structure": "a calculated one from the Materials Project", "slab": {"atoms": 60, "thickness_A": 16.0, "surface_cell": {"a": 5.54, "b": 7.62, "gamma": 90.0}}}, "ground_state": {"method": "r²SCAN", "program": "our DFT code", "energy_above_hull_meV_per_atom": 13, "magnetic_order_without_4f_moments": "none"}, "run_times": {"this_property": ["The learned potential PET-OMat, first guess at the structure, which DFT may not use (20 atoms): 9 s on 4 vCPUs (AMD EPYC).", "The learned potential PET-OMat, screening and relaxations of candidate slabs, 4 runs (at most 128 atoms): from 2.0 min (1 face) to 12 min (12 faces) on 16 vCPUs (AMD EPYC), summing to 20 min.", "Our DFT code, r²SCAN single point, 7 runs: from 17 s (40 atoms, 16 k-points, cell with vacuum) to 2.7 min (60 atoms, 88 k-points, cell with vacuum) on 16 vCPUs (AMD EPYC), summing to 5.5 min.", "Our DFT code, r²SCAN single point, 7 runs: from 15 s (20 atoms, 60 k-points) to 38 s (40 atoms, 9 k-points, cell with vacuum) on 4 vCPUs (AMD EPYC), summing to 3.1 min.", "Our DFT code, r²SCAN relaxation in a fixed cell, 4 runs (cell with vacuum): from 22 s (60 atoms, 9 k-points, 7 steps) to 44 s (60 atoms, 12 k-points, 9 steps) on 16 vCPUs (AMD EPYC), summing to 2.0 min.", "Our DFT code, r²SCAN single point with band energies, 2 runs (60 atoms, cell with vacuum): 46 s (12 k-points, bands at 22 k-points) and 56 s (16 k-points, bands at 28 k-points) on 16 vCPUs (AMD EPYC).", "Our DFT code, r²SCAN single point with band energies, 2 runs (20 atoms, bands at 1 k-point): 12 s (24 k-points) and 13 s (32 k-points) on 4 vCPUs (AMD EPYC).", "Our DFT code, HSE06 single point with band energies (20 atoms, 24 k-points, bands at 5 k-points): 89 s on 16 vCPUs (AMD EPYC).", "Our DFT code, HSE06 single point, 2 runs (40 atoms, cell with vacuum): 5.5 min (6 k-points) and 6.7 min (9 k-points) on 16 vCPUs (AMD EPYC).", "Together these used 12 vCPU-hours.", "These runs were for 4 cuts of its faces together."]}}